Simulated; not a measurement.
{"formula": "C13H12AgN3O3", "space_group": "P-1", "property": "band gap", "method": {"name": "HSE06, without phonons or spin–orbit coupling, but for the values that name the coupling", "program": "dft", "known_error": "In our tests on 80 compounds of Cu or Ag, HSE06 missed the measured gap by 0.35 eV on average, and was usually too narrow."}, "notes": ["HSE06's band edges were sought on its k-mesh, at points where the ground state's bands lie at or near their edges, and where its own levels pointed to a narrower gap. So a place that symmetry doesn't fix is usually taken from those bands, and is only rough.", "Coordinates of k are in the reciprocal axes of the conventional cell."], "values": {"band_gap_eV": 3.21, "gap_type": "indirect", "valence_top_at": "zone-boundary point k = (0.5, −0.5, 0.5)", "conduction_bottom_at": "near k = (0.33, 0.07, 0)", "least_direct_gap_eV": 3.25, "least_direct_gap_at": "zone-boundary point k = (0.5, −0.5, 0.5)", "band_gap_with_spin_orbit_eV": 3.18}, "structure": {"cell": {"a": 7.065, "b": 8.597, "c": 10.981, "alpha": 102.43, "beta": 93.87, "gamma": 109.19}, "sites": [["Ag", "2i", 0.1052, 0.1927, 0.4174], ["C", "2i", 0.0716, 0.3582, 0.6936], ["C", "2i", 0.1011, 0.4783, 0.8064], ["C", "2i", 0.2097, 0.649, 0.8142], ["C", "2i", 0.2283, 0.0684, 0.1454], ["C", "2i", 0.2323, 0.7766, 0.9362], ["C", "2i", 0.2609, 0.0747, 0.0217], ["C", "2i", 0.2567, 0.5619, 0.5998], ["C", "2i", 0.2606, 0.3517, 0.1989], ["C", "2i", 0.2894, 0.6906, 0.7081], ["C", "2i", 0.2945, 0.2295, 0.9892], ["C", "2i", 0.3027, 0.0646, 0.6157], ["C", "2i", 0.2953, 0.3698, 0.079], ["C", "2i", 0.5066, 0.2058, 0.6575], ["O", "2i", 0.2003, 0.0179, 0.7009], ["O", "2i", 0.227, 0.734, 0.0363], ["O", "2i", 0.2397, 1.0027, 0.5], ["N", "2i", 0.1481, 0.3985, 0.5911], ["N", "2i", 0.2271, 0.2047, 0.231], ["N", "2i", 0.2546, 0.936, 0.9259], ["H", "2i", 0.0165, 0.7751, 0.3179], ["H", "2i", 0.0343, 0.44, 0.886], ["H", "2i", 0.2007, 0.952, 0.1751], ["H", "2i", 0.2482, 0.9585, 0.8372], ["H", "2i", 0.2558, 0.4572, 0.2714], ["H", "2i", 0.3194, 0.591, 0.5165], ["H", "2i", 0.3159, 0.2354, 0.8932], ["H", "2i", 0.3179, 0.4909, 0.0567], ["H", "2i", 0.3785, 0.8196, 0.7079], ["H", "2i", 0.3869, 0.8173, 0.4051], ["H", "2i", 0.4325, 0.7794, 0.245], ["H", "2i", 0.4831, 0.3233, 0.6506]], "relaxed_in": "r²SCAN+rVV10", "starting_structure": "a measured one from the Crystallography Open Database"}, "ground_state": {"method": "r²SCAN+rVV10", "program": "dft", "energy_above_hull_meV_per_atom": 218, "band_gap_eV": 2.0, "magnetic_order": "none"}, "notes_on_the_results": {"notes": ["The gap with spin–orbit coupling is HSE06's, less the 0.03 eV that the coupling takes from the gap in r²SCAN on this structure."]}, "run_times": {"this_property": ["HSE06 single point with band energies (64 atoms, 18 k-points, bands at 7 k-points): 45 s on 32 vCPUs (AMD EPYC).", "r²SCAN single point, 2 runs (64 atoms): 17 s (24 k-points) and 23 s (72 k-points) on 16 vCPUs (AMD EPYC).", "r²SCAN single point with band energies, 2 runs (64 atoms, 24 k-points): 31 s (bands at 67 k-points) and 37 s (bands at 94 k-points) on 16 vCPUs (AMD EPYC).", "r²SCAN+SOC single point with band energies (64 atoms, 24 k-points, with a search for the band edges over many further k-points): 37 s on 16 vCPUs (AMD EPYC).", "Together these used 63 vCPU-minutes.", "Of these, the runs added for a study of the band edges with spin–orbit coupling (methods run: r²SCAN, r²SCAN+SOC) used 39 vCPU-minutes.", "A calculation may also rest on runs that weren't added for it."]}}